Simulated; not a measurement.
{"formula": "Y2AgC", "space_group": "P2_1/m", "property": "relaxed structure and formation energy", "method": {"name": "r²SCAN", "program": "dft", "known_error": "On alloys and other crystals with few anions or none in our tests, it missed measured formation enthalpies by 0.05 eV per atom and volumes by 1.5% on average. Its competing phases and elements may have used any of our builds. Put on one zero, their energies agreed within 0.13 meV per atom in nine of ten, but about one magnetic run in fifty ended in another state."}, "notes": ["A learned potential took the relaxation's first steps, and DFT finished it. No distortion of lower symmetry was looked for, except any that an order of spins or orbitals brings, so the crystal may be unstable against one.", "The hull is built from a list of measured and predicted phases of these elements, in the same method. Most of those were relaxed by a learned potential and then loosely by DFT, which in a few left the potential's cell as it was.", "In our tests the cohesive energies of 22 transition metals missed by 0.4 eV per atom on average, and a compound carries its elements' errors in proportion.", "The states at the Fermi level are averaged over about 0.1 eV.", "A label such as Y1 counts that element's sites, in the structure's order.", "The formation energy is relative to hcp Y (ferromagnetic in r²SCAN, unlike the real metal; the moments lower that metal by about 40 meV per Y atom), fcc Ag and graphite.", "Our list of phases has no other structure of this formula, so none was compared."], "caution": "Some of these results are doubtful; see the notes after them.", "structure": {"cell": {"a": 6.338, "b": 3.668, "c": 7.609, "beta": 106.67}, "sites": [["Y", "2e", 0.018, 0.25, 0.3128], ["Y", "2e", 0.4766, 0.25, 0.6769], ["Ag", "2e", 0.2865, 0.25, 0.0015], ["C", "2e", 0.7539, 0.25, 0.504]], "relaxed_in": "r²SCAN", "before_relaxation": {"source": "a calculated one from the Alexandria database", "space_group": "P2_1/m", "cell": {"a": 6.34, "b": 3.67, "c": 7.688, "beta": 106.21}, "sites": [["Y", "2e", 0.0203, 0.25, 0.3158], ["Y", "2e", 0.4756, 0.25, 0.6765], ["Ag", "2e", 0.278, 0.25, 0.0011], ["C", "2e", 0.7532, 0.25, 0.5032]]}}, "values": {"formation_energy_eV_per_atom": -0.334, "energy_above_hull_meV_per_atom": 57, "cohesive_energy_eV_per_atom": 5.01, "band_gap_eV": 0.0, "states_at_fermi_level_per_eV_per_atom": 0.5, "unenhanced_sommerfeld_coefficient_mJ_per_K2_per_mol_of_atoms": 1.18, "density_g_per_cm3": 5.83, "volume_Å3_per_atom": 21.18, "magnetic_order": "ferromagnetic", "kind_of_order_is_decided_in_this_method": true, "net_moment_μB_per_formula_unit": 0.74, "dimensions_of_bonding": 3, "is_polar": false, "nearest_neighbours_Å": {"Y–C": 2.48, "Y–Ag": 3.04}, "neighbours": {"Y1": "3 C (2 at 2.50 and 1 at 2.51 Å), 3 Ag (2 at 3.19 and 1 at 3.29 Å) and 9 Y at 3.39 to 3.67 Å", "Y2": "3 C (1 at 2.48 and 2 at 2.50 Å), 3 Ag (1 at 3.04 and 2 at 3.08 Å) and 9 Y at 3.34 to 3.67 Å", "Ag": "6 Y at 3.04 to 3.29 Å and 4 Ag (2 at 3.27 and 2 at 3.67 Å)", "C": "6 Y (1 at 2.48, 4 at 2.50 and 1 at 2.51 Å) [CY₆ octahedron, angles 84 to 95°]"}, "lowest_mixture_of_other_formulas": [{"formula": "YAg", "space_group": "Pm-3m", "share_of_atoms": 0.5, "formation_energy_eV_per_atom": -0.323, "structure_is_from": "the Materials Project"}, {"formula": "Y3C4", "space_group": "P4/mnc", "share_of_atoms": 0.35, "formation_energy_eV_per_atom": -0.475, "structure_is_from": "the Materials Project"}, {"formula": "Y2C", "space_group": "R-3m", "share_of_atoms": 0.15, "formation_energy_eV_per_atom": -0.418, "structure_is_from": "the Materials Project"}], "energy_above_that_mixture_meV_per_atom": 57}, "notes_on_the_results": {"notes": ["Through its 3 C, each Y shares edges with 3 Y, and corners with 9 Y (Y–C–Y 94 to 179°). That count leaves out Ag.", "DFT often gives a metal weak moments that the real one lacks, so this one's may not be real."]}, "run_times": {"relaxation_and_ground_state": ["The learned potential PET-MAD, first guess at the structure, which DFT may not use (8 atoms): 11 s on 4 vCPUs (AMD EPYC).", "r²SCAN single point, 8 runs (8 atoms): from 10 s (200 k-points, light settings) to 45 s (200 k-points, spin-polarised, light settings) on 4 vCPUs (Intel Xeon), summing to 3.2 min.", "r²SCAN single point, 4 runs: from 8 s (16 atoms, 100 k-points, spin-polarised, light settings) to 14 s (8 atoms, 540 k-points) on 16 vCPUs, summing to 44 s.", "r²SCAN relaxation, 2 runs (8 atoms): 11 s (210 k-points, spin-polarised, 6 steps) and 11 s (240 k-points, 5 steps) on 16 vCPUs.", "r²SCAN single point with band energies (8 atoms, 540 k-points, bands at 378 k-points, spin-polarised): 37 s on 16 vCPUs (Intel Xeon).", "Together these used 41 vCPU-minutes."]}}